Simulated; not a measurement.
{"formula": "Mg3Ag12Al", "space_group": "P4/mmm", "property": "plasma frequency and Fermi velocity", "method": {"name": "r²SCAN", "program": "The DFT code and BoltzTraP2 26.3.1", "known_error": "In our tests on 28 metals, its plasma frequencies missed the measured ones by 13% in the median and were mostly too high, most of all in the magnets Fe and FeSn, at 1.7 and 2.6 times the measured."}, "notes": ["BoltzTraP2 interpolated the bands from 8976 irreducible k-points. The sums over the Fermi surface are at 300 K, without spin–orbit coupling. The plasma frequency is Drude's, unscreened. All electrons are taken to have one mean free path λ, which isn't calculated. Correlations that make electrons heavier are left out."], "values": {"plasma_frequency_eV": 7.77, "rms_fermi_velocity_1e5_m_per_s": 11.9, "resistivity_times_mean_free_path_1e-16_ohm_m2": 10.1, "lowest_plasma_frequency_eV": 7.5, "highest_plasma_frequency_eV": 7.91, "resistivity_times_mean_free_path_along_best_axis_1e-16_ohm_m2": 9.62, "resistivity_times_mean_free_path_along_worst_axis_1e-16_ohm_m2": 11.1}, "structure": {"cell": {"a": 4.123, "c": 16.256}, "sites": [["Mg", "1a", 0, 0, 0], ["Mg", "2g", 0, 0, 0.2522], ["Ag", "1c", 0.5, 0.5, 0], ["Ag", "1d", 0.5, 0.5, 0.5], ["Ag", "2h", 0.5, 0.5, 0.2524], ["Ag", "4i", 0, 0.5, 0.126], ["Ag", "4i", 0, 0.5, 0.3791], ["Al", "1b", 0, 0, 0.5]], "relaxed_in": "r²SCAN", "starting_structure": "a calculated one from the Alexandria database"}, "ground_state": {"method": "r²SCAN", "program": "dft", "energy_above_hull_meV_per_atom": 15, "magnetic_order": "none"}, "notes_on_the_results": {"notes": ["The plasma frequency is 7.91 eV in the ab plane and 7.50 along c, with a root mean square of 7.77. On their own k-mesh, these sums have 0.28 states per eV and atom at the Fermi level.", "The resistivity times λ is 9.62 × 10⁻¹⁶ Ω m² in the ab plane and 11.1 along c, with a harmonic mean of 10.1."]}, "run_times": {"this_property": ["r²SCAN single point with band energies, 35 runs (16 atoms, 196 k-points): from 14 s (bands at 198 k-points) to 1.7 min (bands at 561 k-points) on 16 vCPUs, summing to 20 min.", "BoltzTraP2, band interpolation and Boltzmann transport, 5 runs (16 atoms, 10 bands): from 18 s (40 irreducible k-points) to 27 s (1,224 irreducible k-points) on 4 vCPUs (Intel Xeon), summing to 1.9 min.", "BoltzTraP2, band interpolation and Boltzmann transport, 2 runs (16 atoms, 10 bands): 67 s (3,312 irreducible k-points) and 10 min (8,976 irreducible k-points) on 32 vCPUs (AMD EPYC).", "Together these used 12 vCPU-hours."]}}